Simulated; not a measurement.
{"formula": "Sc3Mg3Pd2", "space_group": "P-62m", "property": "electric field gradients and quadrupole couplings", "method": {"name": "r²SCAN", "program": "our DFT code", "known_error": "In our tests on 74 crystals, 83 quadrupole couplings of various elements lay typically 10% from the measured ones, and within 25% four times in five, though small ones can be far off."}, "notes": ["The gradients are for atoms at rest. Vzz is the tensor's principal value of largest size. A coupling is the size of eQVzz/h, for the isotope's tabulated quadrupole moment Q (Stone, IAEA, INDC(NDS)-0833, 2021).", "The gradient at Pd is what is left of large parts that cancel. In our repeats of gradients over 0.3 × 10²¹ V/m² that passed our other checks, our DFT code's and VASP's sizes differed by over a quarter at 3 of 36 sites of Pd and 12 of 55 of Pt."], "caution": "Some of these results are doubtful; see the notes after them.", "structure": {"cell": {"a": 7.553, "c": 3.333}, "sites": [["Sc", "3f", 0.4272, 0, 0], ["Mg", "3g", 0.7694, 0, 0.5], ["Pd", "2d", "1/3", "2/3", 0.5]], "relaxed_in": "r²SCAN", "starting_structure": "a calculated one from the Alexandria database"}, "values": {"sites": {"Sc": {"Vzz_1e21_V_per_m2": 3.17, "asymmetry": 0.55, "Vzz_axis": "at right angles to c", "isotope": "45Sc", "quadrupole_coupling_size_MHz": 16.8, "highest_NQR_line_MHz": 3.5}, "Mg": {"Vzz_1e21_V_per_m2": -1.55, "asymmetry": 0.7, "isotope": "25Mg", "quadrupole_coupling_size_MHz": 7.45, "highest_NQR_line_MHz": 2.07}, "Pd": {"Vzz_1e21_V_per_m2": 7.27, "asymmetry": 0.0, "isotope": "105Pd", "quadrupole_coupling_size_MHz": 116, "highest_NQR_line_MHz": 34.8}}}, "ground_state": {"method": "r²SCAN", "program": "our DFT code", "energy_above_hull_meV_per_atom": 6, "magnetic_order": "none"}, "notes_on_the_results": {"notes": ["At Mg and Pd, a coarser mesh of k-points may change the gradient by up to a quarter, or by 0.04 × 10²¹ V/m² where it is small."]}, "run_times": {"this_property": ["Our DFT code, r²SCAN single point with electric field gradients (8 atoms, 3,025 k-points): 15 s on 16 vCPUs (AMD EPYC).", "Our DFT code, r²SCAN single point with electric field gradients (8 atoms, 1,539 k-points): 26 s on 4 vCPUs (AMD EPYC).", "Together these used 5.7 vCPU-minutes."]}}